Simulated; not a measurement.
{"formula": "AlN", "space_group": "F-43m", "property": "point defect", "of": {"defect": "Mg on Al's site"}, "method": {"name": "DD-RSH-CAM supercell at one k-point, with the atoms held where r²SCAN left them after a search in PBEsol, and corrected for its size", "program": "VASP 6.6.1, with our DFT code for the band gap and the permittivities, and pydefect 0.10.1 for the correction", "known_error": "Four deep acceptors' levels were 0.4 to 1.2 eV deeper than measured."}, "notes": ["Charges from +1 to −1 were calculated, in a supercell of 72 atoms whose images lie 9.8 Å apart. There, at one mean-value k-point, away from Γ, VASP relaxed seven defect structures with PBEsol, and then, with r²SCAN, the best at each charge that the defect held. A relaxation stops, often at its first step in the second functional, once it is predicted to gain under 4 meV more in the first or 8 meV in the second, and that gain is counted. One that runs out of steps may have up to 50 meV left. The size correction (after Kumagai and Oba) uses a static permittivity of 8.0.", "VASP then ran DD-RSH-CAM on four of the defect's structures and on the perfect cell, with the atoms held. Those are the states that were stable in r²SCAN or might become so, and the hybrid hasn't tested any other charge. The valence-band top is the perfect cell's highest level, moved by r²SCAN's step from its k-point to the true top, and the gap of 5.6 eV is DD-RSH-CAM's by our DFT code. DD-RSH-CAM's share of exact exchange falls from 100% at short range to 24% at long range, which is the inverse of the crystal's electronic permittivity, and is half way between at 0.3 Å.", "Only the nearest neighbours are listed, so longer bonds may be left out.", "The remaining notes are on the crystal's structure and ground state.", "The gap in r²SCAN is typically 20 to 30% too narrow, by our tests."], "caution": "The crystal's structure or ground state is in some doubt; see the notes after the results.", "values": {"host_band_gap_eV": 5.57, "stable_charges": [0, -1], "further_charges_may_be_stable": true, "transition_levels": [{"charges": "0/-1", "above_valence_band_eV": 1.58, "below_conduction_band_eV": 3.98}]}, "measured": ["Measured on AlN (P63mc): defect level above the valence band 510 meV (for Mg, acceptor, approximate value, optical and electrical measurements).", "Measured on AlN (P63mc): defect level above the valence band 630 meV (for Mg, acceptor activation energy).", "Measured on AlN (wurtzite, P63mc): defect level above the valence band 0.51 eV (for Mg, acceptor).", "Measured on AlN (wurtzite, P63mc): defect level above the valence band 510 meV (for Mg, acceptor activation energy).", "Measured on AlN (P63mc): defect level above the valence band 630 meV (for Mg, acceptor, activation energy)."], "structure": {"cell": {"a": 4.37}, "sites": [["Al", "4a", 0, 0, 0], ["N", "4c", 0.25, 0.25, 0.25]], "relaxed_in": "r²SCAN", "starting_structure": "a calculated one from the Materials Cloud three-dimensional crystals database, as copied in the data set Massive Atomic Diversity"}, "ground_state": {"method": "r²SCAN", "program": "our DFT code", "energy_above_hull_meV_per_atom": 24, "magnetic_order": "none"}, "notes_on_the_results": {"notes": ["As the Fermi level rises through the gap, the defect's charge goes from 0 to −1. (0/−1) lies 1.58 eV above the valence-band top and 3.98 eV below the conduction-band bottom. No positive state was found to be stable in the gap (but no starting structure put a second hole into the first one's distortion).", "Counting from the valence-band top, the study from r²SCAN's energies, in HSE06's gap of 4.6 eV, has (0/−1) at 1.31 eV. That puts (0/−1) 3.25 eV below HSE06's conduction-band bottom. That study's energy at a charge of 0 isn't plain r²SCAN's, whose self-interaction tends to spread a carrier. The trapped hole's energy is taken from its orbital, as calculated in the same structure without that carrier.", "At a charge of −1, it has 4 N at 2.02 Å, where Al had 4 N at 1.89 Å. At a charge of 0, with one unpaired electron and 65% of the atoms' spin on one N, it has 4 N at 2.00 to 2.16 Å, where Al had 4 N at 1.89 Å.", "With self-interaction taken out, the study in r²SCAN traps a hole 1.31 eV from the valence-band top, at a charge of 0. Methods can differ by half an eV or more on such a carrier, even on one structure.", "The remaining notes are on the crystal's structure and ground state.", "The crystal lies 24 meV per atom above another structure of this formula, a measured one (COD 9008860) in space group P6_3mc."]}, "run_times": {"this_property": ["Our DFT code, r²SCAN DFPT permittivity and Born charges with their ground state (2 atoms, 432 k-points, further k-points of its own for the field's response): 3 s on 4 vCPUs (AMD EPYC).", "Our DFT code, RPA@r²SCAN dielectric matrix at one q-point with its ground state (2 atoms, 16 k-points, 187 empty bands, 150 eV screening cutoff): 2 s on 4 vCPUs (AMD EPYC).", "Our DFT code, DD-RSH-CAM single point (2 atoms, 6×6×6 k-mesh): 3 s on 16 vCPUs (AMD EPYC).", "Our DFT code, DD-RSH-CAM's screened stand-in single point with band energies (2 atoms, 6×6×6 k-mesh, bands at 1 k-point): 7 s on 16 vCPUs (AMD EPYC).", "Our DFT code, r²SCAN single point (2 atoms, 432 k-points): 3 s on 4 vCPUs (Intel Xeon).", "Our DFT code, HSE06 single point with band energies (2 atoms, 6×6×6 k-mesh, bands at 1 k-point): 2 s on 16 vCPUs (Intel Xeon).", "Our DFT code, r²SCAN single point with band energies (2 atoms, 10×10×10 k-mesh, bands at 4 k-points): 6 s on 4 vCPUs (Intel Xeon).", "Our DFT code, r²SCAN DFPT Γ-point phonons, permittivity and Born charges with their ground state (2 atoms, 432 k-points, further k-points of its own for the field's response): 6 s on 4 vCPUs (Intel Xeon).", "pydefect, finite-size charge corrections, 11 runs: 2 to 3 s each on 4 vCPUs, summing to 26 s.", "Its runs, timed or not, include those on the perfect crystal, and the semilocal search for the defect's structures."]}}